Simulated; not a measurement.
{"formula": "C22H10Br2F4", "space_group": "P-1", "property": "spin–orbit splittings at the band edges", "method": {"name": "r²SCAN with spin–orbit coupling", "program": "dft", "known_error": "In our tests on 11 semiconductors with no atom heavier than tellurium, r²SCAN's split-off energies were typically 5% under the measured ones (in Carrier and Wei, arXiv:cond-mat/0403409), while its gaps are usually too narrow, and its spin splittings have had only one test against measurement (Sakano et al., arXiv:1205.3005)."}, "notes": ["The bands, and so the gap, were made self-consistent with spin–orbit coupling, with no atom moved.", "The crystal has an inversion, which with time reversal keeps every level twofold, so no band's spins are split.", "Coordinates of k are in the reciprocal axes of the conventional cell.", "The remaining notes are on the crystal's structure and ground state.", "In a crystal of molecules, the gap in r²SCAN+rVV10 was typically 35 to 45% narrower than by G₀W₀ in our tests."], "values": {"r²SCAN_gap_without_the_coupling_eV": 2.64, "r²SCAN_gap_with_the_coupling_eV": 2.64, "valence_top_at": "zone-boundary point k = (0.5, −0.5, 0)", "conduction_bottom_at": "zone-boundary point k = (0.5, −0.5, 0)", "valence_spin_splitting_meV": 0, "valence_spin_splitting_coefficient_α_eV_Å": 0, "conduction_spin_splitting_meV": 0, "conduction_spin_splitting_coefficient_α_eV_Å": 0}, "structure": {"cell": {"a": 6.872, "b": 8.193, "c": 8.595, "alpha": 116.29, "beta": 89.99, "gamma": 102.22}, "sites": [["C", "2i", 0.0006, 0.4173, 0.1119], ["C", "2i", 0.071, 0.6911, 0.0632], ["C", "2i", 0.0721, 0.6093, 0.174], ["C", "2i", 0.3046, 0.1921, 0.5656], ["C", "2i", 0.3208, 0.1217, 0.6841], ["C", "2i", 0.3659, 0.3832, 0.6175], ["C", "2i", 0.3968, 0.2422, 0.8583], ["C", "2i", 0.4106, 0.1754, 0.9847], ["C", "2i", 0.4468, 0.5086, 0.7894], ["C", "2i", 0.4614, 0.4379, 0.9121], ["C", "2i", 0.4862, 0.2944, 0.153], ["H", "2i", 0.2433, 0.0967, 0.4318], ["H", "2i", 0.2745, 0.9723, 0.6426], ["H", "2i", 0.3494, 0.4378, 0.5254], ["H", "2i", 0.3569, 0.0268, 0.9439], ["H", "2i", 0.4949, 0.2412, 0.2476], ["Br", "2i", 0.0055, 0.6915, 0.7372], ["F", "2i", 0.1395, 0.8758, 0.1278], ["F", "2i", 0.1439, 0.718, 0.3407]], "relaxed_in": "r²SCAN+rVV10", "starting_structure": "a measured one from the Crystallography Open Database"}, "ground_state": {"method": "r²SCAN+rVV10", "program": "dft", "energy_above_hull_meV_per_atom": 241, "magnetic_order": "none"}, "notes_on_the_results": {"notes": ["Without the coupling, neither edge is a threefold level that lies clear of the other bands, so no split-off energy is given."]}, "run_times": {"this_property": ["r²SCAN single point, 2 runs (38 atoms): 6 s (24 k-points) and 15 s (120 k-points) on 16 vCPUs (AMD EPYC).", "r²SCAN single point with band energies, 2 runs (38 atoms, 24 k-points): 9 s (bands at 48 k-points) and 21 s (bands at 107 k-points) on 16 vCPUs (AMD EPYC).", "r²SCAN+SOC single point with band energies (38 atoms, 24 k-points, with a search for the band edges over many further k-points): 24 s on 16 vCPUs (AMD EPYC).", "Together these used 20 vCPU-minutes."]}}